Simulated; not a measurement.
{"formula": "La2Sc3Sn4", "space_group": "P2_1/c", "property": "Mössbauer parameters", "of": {"nucleus": "119Sn"}, "method": {"name": "r²SCAN", "program": "dft", "known_error": "In our tests its isomer shifts missed 27 measured ones by 0.12 mm/s on average, and its splittings were typically a quarter off, and too large for tin(II)."}, "notes": ["The parameters are for atoms at rest. Velocities are for the γ ray of 23.87 keV. The splitting has the sign of eQVzz, for the excited level's tabulated quadrupole moment Q of −132 mb (Stone, IAEA, INDC(NDS)-0833, 2021). A site's number counts its element's sites in the structure's order.", "The isomer shift is against CaSnO₃ or SnO₂, from the density at the nucleus by a straight line that is fitted to the measured shifts of 27 sites. How well it ranks similar crystals hasn't been tested.", "Spin–orbit coupling is left out, which can move the gradients at and beside Sn. In our tests it moved some heavy elements' by next to nothing, and Bi's in Bi₂Se₃ by over half."], "values": {"sites": {"Sn1": {"isomer_shift_mm_per_s": 1.85, "quadrupole_splitting_mm_per_s": -0.9, "Vzz_1e21_V_per_m2": 10.7, "asymmetry": 0.36, "Vzz_axis": "towards a neighbouring Sn"}, "Sn2": {"isomer_shift_mm_per_s": 1.87, "quadrupole_splitting_mm_per_s": -1.02, "Vzz_1e21_V_per_m2": 12.2, "asymmetry": 0.14, "Vzz_axis": "towards a neighbouring Sn"}}, "mean_isomer_shift_mm_per_s": 1.86}, "structure": {"cell": {"a": 8.095, "b": 8.102, "c": 7.933, "beta": 110.35}, "sites": [["La", "4e", 0.3083, 0.1748, 0.4399], ["Sc", "2a", 0, 0, 0], ["Sc", "4e", 0.2476, 0.6602, 0.2535], ["Sn", "4e", 0, 0.1366, 0.639], ["Sn", "4e", 0.4108, 0.5474, 0.6473]], "relaxed_in": "r²SCAN", "starting_structure": "a calculated one from the Alexandria database"}, "ground_state": {"method": "r²SCAN", "program": "dft", "energy_above_hull_meV_per_atom": 0, "magnetic_order": "none"}, "notes_on_the_results": {"notes": ["By Löwdin's projections, Sn1's valence shell holds 1.40 s and 3.27 p electrons, of which the p orbital along the axis of Vzz holds 0.97 electrons, and the two across it 1.15 each on average; Sn2's valence shell holds 1.42 s and 3.28 p electrons, of which the p orbital along the axis of Vzz holds 0.97 electrons, and the two across it 1.15 each on average. These counts move charge from anions to cations, so they compare only between sites with like neighbours, and to about 0.03 electron. In our tests an imbalance of under 0.2 electron followed the gradient poorly. In a few test crystals an s electron was worth about +3.6 mm/s of shift, and a p electron −0.4."]}, "run_times": {"this_property": ["r²SCAN single point with electric field gradients, 2 runs (18 atoms): 30 s (180 k-points) and 45 s (392 k-points) on 16 vCPUs (AMD EPYC).", "r²SCAN single point (18 atoms, 180 k-points): 40 s on 16 vCPUs (AMD EPYC).", "Together these used 31 vCPU-minutes."]}}